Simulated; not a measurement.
{"material": "amorphous SiO₂/largely crystalline HfO₂ with an oxide layer of 75% Eu and 25% U", "family": "dipole layers between amorphous silica and largely crystalline hafnia", "design": {"dopant": "Eu", "codopant": "U", "share": 25}, "added_cations_1e14_per_cm2": {"Eu": 5.44, "U": 1.81}, "method": "Learned potentials made this structure. NEP89 quenched the two films, and PET-MAD relaxed them, and then, with every mass set to 25 u, melted the middle of the stack at 5000 K, held it at 3200 K for 4.5 ps, cooled it to 1400 K in 9 ps and then to 100 K, and relaxed it. r²SCAN in VASP at 420 eV (PAW, Γ point, dipole correction) then relaxed it for up to 12 steps, towards 0.12 eV/Å. Atoms tagged 0 stayed where the potentials put them, and those tagged 2 moved as one body. A threshold shift is the vacuum step of a blank, which is the same stack with a layer of HfO₂, less this stack's. The learned potential is poor for open 4f shells, so it melted Y in place of Eu, and only the DFT relaxation tells the two apart. There Eu is trivalent, with its 4f electrons held in the core, so their levels are left out of the gap. Our DFT code has no PAW file of Eu, Gd or Yb with 4f in the core, so VASP calculated these cells. The undoped ones are our DFT code's.", "check_against_measurements": "This method missed its check: for six elements, differences between mean shifts were 0.32 V off, where 0.25 was allowed and predicting no change gives 0.44. That supports a large change's direction, and not its size. The other quantities are unchecked. No measured shift was compared for Eu. No measured shift was compared for U.", "limits": "There is no silicon channel, gate metal or fixed charge, and the layer was put at the interface by hand. The potentials have no explicit long-range electrostatics. PET-MAD's energies favour large dipoles more than r²SCAN's do, so it probably exaggerates differences between layers. The slab's free faces can set its gap. The melt's height is fixed by an assumed volume for each oxide, which the added thickness mostly repeats.", "note": "This is one small glass. Its step scatters from glass to glass by 0.6 to 1.2 V, depending on the layer, so only the mean of many is a prediction. A state's shares are of its weight inside VASP's PAW spheres, and another division would give other shares.", "zero_of_the_shifts": "The blank only adds HfO₂ to HfO₂, which should shift nothing, yet its vacuum step lies 0.26 ± 0.05 V from that of the stack with no layer, for an unknown cause. So the zero of these shifts is unsure by about that much, and those from the blank were mostly more negative than the measured ones.", "threshold_shift_of_all_cells_V": {"mean": -0.337, "standard_error": 0.071, "cells": 123, "mean_from_the_stack_with_no_layer": -0.099}, "r2SCAN": {"vacuum_step_hafnia_less_silica_eV": -2.528, "slab_gap_eV": 1.393, "highest_filled_state_shares": {"Si": 0.01, "O": 0.96, "Hf": 0.0, "U": 0.0, "Eu": 0.03}, "lowest_empty_state_shares": {"Si": 0.0, "O": 0.02, "Hf": 0.0, "U": 0.97, "Eu": 0.0}, "threshold_shift_V": 0.506, "largest_force_left_eV_per_angstrom": 0.371, "dopants": {"Eu": {"effective_coordination_number": 5.27, "oxygen_bond_angstrom": 2.3, "share_of_its_oxygens_on_Si": 0.68, "share_of_its_oxygens_on_Hf": 0.32}, "U": {"effective_coordination_number": 3.84, "oxygen_bond_angstrom": 1.999, "share_of_its_oxygens_on_Si": 0.1, "share_of_its_oxygens_on_Hf": 0.6}}, "Si_O_Si_bridges": 40, "oxygens_on_one_Si": 16, "O_O_bonds": 0}, "structure_from_the_learned_potentials": {"cell_angstrom": [10.5, 10.5, 30.0], "elements": "Si O Si O Si O Si Si O O O Si O Si O O O Si O O O O Si O Si O O O O Si O O O O O O Si Si Si Si Si O O O O O Si O O O O O O O O O Si O O O Si Si O O O Si O Si O O Si Si O O Hf Hf O O Hf O Hf O O O O Hf Hf O Hf O Hf O O Hf O O O O O Hf O Hf O O O O Hf O O O O Hf O O Hf O O Hf Hf O O Hf O Hf Hf O Hf O O O Hf O O O Hf O O O O O O Hf Hf O O U O Eu O O O Eu O O O Eu O O O O O Eu U O Eu O Eu", "tags": "01010000111111011111110110011001001011101000011110000010000101001101001012122112212112211222111221112121111122121111221112221212122122122212122211111111111111111111111", "positions_angstrom": [[3.743, 9.258, 7.514], [2.909, 4.188, 10.005], [0.996, 9.025, 6.673], [1.897, 5.969, 11.671], [5.669, 6.847, 7.681], [3.729, 0.395, 7.728], [1.188, 6.043, 6.354], [9.689, 3.949, 6.122], [9.15, 1.103, 13.381], [7.935, 2.421, 15.673], [7.732, 3.266, 13.127], [8.709, 0.987, 9.596], [0.542, 8.002, 10.451], [1.651, 4.592, 10.966], [6.398, 7.084, 9.106], [1.07, 8.792, 15.065], [1.734, 1.383, 20.407], [7.663, 3.702, 14.754], [0.265, 4.528, 10.114], [9.23, 10.087, 10.247], [8.265, 5.138, 15.117], [1.2, 2.899, 14.708], [3.985, 4.706, 6.475], [6.615, 0.85, 12.867], [1.238, 4.359, 15.549], [5.349, 4.508, 5.549], [6.988, 3.467, 7.383], [8.399, 1.875, 10.952], [4.245, 0.062, 12.237], [10.188, 5.199, 8.788], [9.614, 4.097, 7.749], [10.174, 8.966, 12.617], [8.946, 6.193, 9.072], [3.477, 3.138, 6.713], [3.037, 1.702, 10.558], [4.702, 2.614, 8.795], [2.137, 2.767, 13.357], [5.26, 0.213, 13.483], [3.978, 2.976, 10.182], [4.295, 1.884, 7.41], [7.98, 1.717, 12.525], [2.595, 9.152, 6.365], [4.532, 5.652, 7.725], [8.241, 4.316, 5.417], [0.747, 9.041, 8.284], [1.426, 3.444, 12.105], [4.594, 7.704, 13.79], [8.358, 7.81, 10.949], [5.342, 9.166, 14.139], [8.18, 1.117, 6.378], [0.695, 7.567, 6.006], [9.844, 1.242, 8.388], [0.072, 10.287, 6.185], [0.232, 5.026, 5.536], [2.019, 9.916, 10.801], [2.716, 5.594, 5.95], [6.854, 4.629, 6.231], [5.634, 1.477, 6.598], [7.288, 1.22, 8.789], [5.063, 3.233, 11.288], [9.772, 1.103, 6.737], [9.67, 8.75, 11.074], [5.046, 8.304, 7.178], [3.22, 8.6, 8.908], [7.214, 5.449, 10.977], [7.699, 6.613, 10.03], [6.85, 6.189, 6.741], [1.694, 8.845, 9.6], [0.929, 5.877, 7.964], [10.278, 2.436, 5.938], [2.852, 0.528, 11.601], [7.044, 1.832, 7.293], [9.491, 8.277, 20.98], [3.062, 3.02, 22.57], [5.61, 1.326, 19.332], [1.813, 6.512, 24.157], [5.916, 4.767, 24.581], [1.103, 5.67, 14.66], [2.814, 10.035, 20.255], [0.666, 4.763, 24.583], [1.813, 3.014, 24.157], [6.042, 4.123, 14.77], [8.311, 3.014, 22.571], [6.576, 6.252, 19.49], [6.686, 3.36, 19.469], [9.725, 8.262, 23.053], [7.063, 3.015, 24.157], [4.009, 6.578, 18.922], [2.86, 3.07, 20.492], [0.668, 8.263, 24.577], [4.475, 8.266, 23.052], [5.59, 10.016, 22.767], [5.145, 5.062, 17.117], [5.32, 4.751, 19.128], [1.752, 8.305, 20.188], [0.668, 1.265, 24.58], [8.31, 6.518, 22.57], [5.736, 7.907, 17.26], [3.593, 3.24, 13.776], [5.611, 8.216, 19.27], [3.109, 4.768, 24.529], [8.365, 6.669, 20.457], [0.339, 6.511, 22.767], [7.027, 8.342, 20.659], [4.251, 4.745, 20.918], [1.51, 6.486, 17.734], [8.235, 9.958, 20.421], [9.353, 6.25, 18.8], [0.341, 3.015, 22.767], [3.059, 10.014, 22.569], [5.736, 1.384, 17.267], [9.726, 4.763, 23.054], [1.803, 4.872, 20.042], [4.709, 0.94, 14.834], [0.17, 1.111, 19.044], [9.496, 10.0, 18.832], [8.36, 1.268, 24.528], [1.812, 10.013, 24.154], [3.396, 6.374, 16.944], [4.228, 1.306, 20.898], [4.23, 8.248, 20.898], [9.726, 1.265, 23.053], [5.917, 1.265, 24.582], [7.061, 6.516, 24.156], [8.458, 2.897, 20.404], [3.11, 8.265, 24.527], [2.753, 6.681, 20.51], [3.11, 1.266, 24.522], [9.631, 8.14, 16.865], [8.357, 4.766, 24.525], [4.475, 4.766, 23.054], [9.093, 4.768, 20.974], [8.361, 8.265, 24.529], [8.31, 10.016, 22.571], [0.278, 4.991, 18.543], [5.589, 3.015, 22.768], [3.06, 6.515, 22.57], [5.918, 8.268, 24.58], [6.831, 10.046, 18.776], [0.337, 10.014, 22.767], [4.061, 2.982, 18.892], [4.478, 1.265, 23.051], [7.064, 10.015, 24.158], [5.589, 6.517, 22.766], [5.82, 6.699, 13.452], [0.84, 8.666, 17.116], [1.661, 10.37, 18.476], [4.942, 9.839, 16.498], [10.352, 3.139, 19.336], [8.578, 1.876, 18.362], [4.232, 7.034, 15.267], [5.964, 4.687, 12.419], [2.857, 8.547, 16.985], [7.273, 9.934, 15.849], [1.993, 1.101, 12.95], [0.237, 0.117, 14.167], [3.278, 7.955, 12.981], [10.184, 0.378, 16.419], [7.1, 1.217, 20.688], [9.607, 1.164, 20.877], [4.36, 10.016, 18.924], [1.257, 7.272, 13.184], [8.091, 0.672, 16.948], [2.756, 4.473, 16.284], [6.498, 6.301, 15.684], [0.206, 4.153, 16.77], [4.499, 3.028, 15.784]]}, "structure_after_r2SCAN": {"cell_angstrom": [10.5, 10.5, 30.0], "elements": "Si O Si O Si O Si Si O O O Si O Si O O O Si O O O O Si O Si O O O O Si O O O O O O Si Si Si Si Si O O O O O Si O O O O O O O O O Si O O O Si Si O O O Si O Si O O Si Si O O Hf Hf O O Hf O Hf O O O O Hf Hf O Hf O Hf O O Hf O O O O O Hf O Hf O O O O Hf O O O O Hf O O Hf O O Hf Hf O O Hf O Hf Hf O Hf O O O Hf O O O Hf O O O O O O Hf Hf O O U O Eu O O O Eu O O O Eu O O O O O Eu U O Eu O Eu", "tags": "01010000111111011111110110011001001011101000011110000010000101001101001012122112212112211222111221112121111122121111221112221212122122122212122211111111111111111111111", "positions_angstrom": [[3.743, 9.258, 7.514], [2.816, 4.153, 9.8], [0.996, 9.025, 6.673], [2.062, 6.022, 11.485], [5.669, 6.847, 7.681], [3.729, 0.395, 7.728], [1.188, 6.043, 6.354], [9.689, 3.949, 6.122], [9.179, 1.103, 13.386], [8.076, 2.444, 15.6], [7.844, 3.281, 13.04], [8.716, 0.962, 9.562], [0.515, 7.98, 10.45], [1.684, 4.632, 10.861], [6.398, 7.084, 9.106], [1.274, 8.894, 15.075], [1.918, 1.389, 20.111], [7.83, 3.724, 14.651], [0.23, 4.566, 10.151], [9.168, 10.032, 10.2], [8.477, 5.135, 15.009], [1.341, 2.935, 14.624], [3.985, 4.706, 6.475], [6.674, 0.919, 12.733], [1.362, 4.404, 15.451], [5.349, 4.508, 5.549], [6.988, 3.467, 7.383], [8.521, 1.877, 10.91], [4.337, 0.119, 12.028], [10.188, 5.199, 8.788], [9.614, 4.097, 7.749], [10.176, 9.02, 12.587], [8.946, 6.193, 9.072], [3.477, 3.138, 6.713], [2.898, 1.647, 10.352], [4.702, 2.614, 8.795], [2.304, 2.84, 13.281], [5.32, 0.257, 13.304], [3.851, 2.949, 10.091], [4.295, 1.884, 7.41], [8.071, 1.733, 12.46], [2.595, 9.152, 6.365], [4.532, 5.652, 7.725], [8.241, 4.316, 5.417], [0.747, 9.041, 8.284], [1.57, 3.524, 12.053], [4.707, 7.741, 13.652], [8.344, 7.747, 10.995], [5.452, 9.208, 13.918], [8.18, 1.117, 6.378], [0.695, 7.567, 6.006], [9.844, 1.242, 8.388], [0.072, 10.287, 6.185], [0.232, 5.026, 5.536], [2.015, 9.846, 10.846], [2.716, 5.594, 5.95], [6.854, 4.629, 6.231], [5.634, 1.477, 6.598], [7.288, 1.22, 8.789], [4.81, 3.162, 11.316], [9.772, 1.103, 6.737], [9.631, 8.73, 11.065], [5.046, 8.304, 7.178], [3.22, 8.6, 8.908], [7.2, 5.356, 10.9], [7.687, 6.579, 10.02], [6.85, 6.189, 6.741], [1.69, 8.812, 9.597], [0.929, 5.877, 7.964], [10.278, 2.436, 5.938], [2.891, 0.537, 11.478], [7.044, 1.832, 7.293], [9.665, 8.238, 20.769], [3.228, 2.995, 22.332], [5.814, 1.316, 19.164], [1.98, 6.487, 23.919], [6.083, 4.742, 24.342], [1.267, 5.714, 14.556], [3.002, 10.048, 20.041], [0.833, 4.738, 24.345], [1.98, 2.989, 23.918], [6.217, 4.136, 14.719], [8.478, 2.989, 22.333], [6.731, 6.234, 19.34], [6.862, 3.347, 19.28], [9.891, 8.237, 22.814], [7.23, 2.99, 23.919], [4.186, 6.559, 18.753], [3.034, 3.058, 20.265], [0.835, 8.238, 24.339], [4.642, 8.241, 22.814], [5.757, 9.991, 22.529], [5.282, 5.116, 16.969], [5.492, 4.744, 18.942], [1.932, 8.338, 19.957], [0.835, 1.24, 24.342], [8.477, 6.493, 22.332], [5.973, 7.941, 17.134], [3.726, 3.376, 13.751], [5.793, 8.2, 19.108], [3.276, 4.743, 24.291], [8.521, 6.653, 20.25], [0.505, 6.486, 22.529], [7.22, 8.346, 20.455], [4.418, 4.709, 20.703], [1.647, 6.485, 17.707], [8.459, 9.944, 20.211], [9.483, 6.307, 18.578], [0.508, 2.99, 22.528], [3.226, 9.989, 22.331], [5.924, 1.329, 17.097], [9.892, 4.738, 22.816], [1.955, 4.834, 19.89], [4.734, 0.952, 14.659], [0.339, 1.104, 18.731], [9.811, 9.892, 18.694], [8.527, 1.243, 24.29], [1.978, 9.988, 23.916], [3.512, 6.393, 16.807], [4.399, 1.298, 20.683], [4.384, 8.219, 20.693], [9.892, 1.24, 22.815], [6.084, 1.24, 24.344], [7.228, 6.49, 23.918], [8.634, 2.858, 20.187], [3.277, 8.24, 24.289], [2.893, 6.681, 20.279], [3.276, 1.242, 24.284], [9.756, 8.192, 16.588], [8.524, 4.741, 24.287], [4.642, 4.741, 22.815], [9.327, 4.751, 20.716], [8.527, 8.24, 24.291], [8.476, 9.991, 22.333], [0.384, 4.997, 18.441], [5.756, 2.99, 22.53], [3.227, 6.49, 22.332], [6.085, 8.243, 24.341], [7.073, 10.049, 18.591], [0.503, 9.989, 22.529], [4.255, 2.967, 18.662], [4.644, 1.24, 22.813], [7.23, 9.99, 23.92], [5.756, 6.492, 22.527], [5.909, 6.701, 13.352], [0.951, 8.682, 17.086], [1.904, 10.394, 18.203], [4.918, 9.755, 16.3], [10.476, 3.098, 19.087], [8.684, 1.751, 18.255], [4.369, 7.196, 15.186], [5.894, 4.62, 12.362], [3.0, 8.47, 16.961], [7.389, 9.947, 15.596], [2.156, 1.18, 12.865], [0.404, 0.208, 14.092], [3.379, 7.972, 12.86], [10.37, 0.516, 16.442], [7.276, 1.193, 20.515], [9.789, 1.15, 20.647], [4.577, 10.005, 18.767], [1.316, 7.308, 13.017], [8.173, 0.651, 16.759], [2.86, 4.507, 16.21], [6.7, 6.366, 15.526], [0.317, 4.216, 16.657], [4.636, 3.033, 15.778]]}, "run_times": ["melt and quench of 2 cells with the learned potential PET-MAD, 64 runs (167 atoms): 3,577 to 6,317 s each on 4 vCPUs (AMD EPYC, Intel Xeon).", "r²SCAN relaxation in VASP, 128 runs (167 atoms): 1,064 to 16,756 s each on 16 vCPUs (AMD EPYC, Intel Xeon).", "HSE06 single point in VASP, 4 runs (167 atoms): 1,799 to 2,546 s each on 16 vCPUs (AMD EPYC)."]}